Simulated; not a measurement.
{"formula": "Fr2RbFeF6", "space_group": "Fm-3m", "property": "electric field gradients and quadrupole couplings", "method": {"name": "r²SCAN+U (U = 2.5 eV on Fe)", "program": "dft", "known_error": "In our tests on 74 crystals, none a known magnet or with a U, 83 quadrupole couplings lay typically 10% from the measured ones, but small ones can be far off, and in four salts with nearly degenerate d orbitals Fe's Mössbauer splittings were mostly 1.6 to 3 times too large."}, "notes": ["The gradients are for atoms at rest. Vzz is the tensor's principal value of largest size.", "The gradients are those of the magnetic state, whose order, uneven filling of the orbitals or slight distortion can give a site a gradient or an asymmetry that the structure's symmetry forbids. Where it makes a site's atoms differ, the largest is given.", "The values leave out spin–orbit coupling.", "The remaining notes are on the crystal's structure and ground state.", "Nearly all the compounds of Fr from which the hull is built are copies of like elements' compounds, so a missing competing phase is likelier than usual.", "In our tests on five chlorides and bromides, the gap in r²SCAN with a U was up to 1.5 eV too narrow. We have tested no fluoride, whose gap may be several eV too narrow.", "r²SCAN+U can choose the wrong magnetic order, or give one to a crystal that really has none."], "caution": "The crystal's structure or ground state is in some doubt; see the notes after the results.", "structure": {"cell": {"a": 9.31}, "sites": [["Fr", "8c", 0.25, 0.25, 0.25], ["Rb", "4a", 0, 0, 0], ["Fe", "4b", 0.5, 0.5, 0.5], ["F", "24e", 0.2905, 0, 0]], "relaxed_in": "r²SCAN+U (U = 2.5 eV on Fe)", "starting_structure": "a guess, made by putting other elements into another crystal's structure, with its cell estimated from like compounds, by learned potentials and a fit to DFT's volumes"}, "values": {"sites": {"Fr": {"Vzz_1e21_V_per_m2": 0.0}, "Rb": {"Vzz_1e21_V_per_m2": 0.0}, "Fe": {"Vzz_1e21_V_per_m2": 0.0}, "F": {"Vzz_1e21_V_per_m2": 5.63, "asymmetry": 0.0, "Vzz_axis": "along ⟨100⟩ (towards a neighbouring Fe)"}}}, "ground_state": {"method": "r²SCAN+U", "program": "dft", "energy_above_hull_meV_per_atom": 0, "magnetic_order": "ferromagnetic", "kind_of_order_is_decided_in_this_method": false}, "notes_on_the_results": {"notes": ["Among the atoms of F, Vzz lies along 3 different directions.", "By Löwdin's projections, F's p orbital along the axis of Vzz holds 1.87 electrons, and the two across it 1.95 each on average. These counts move charge from anions to cations, so they compare only between sites with like neighbours, and to about 0.03 electron. In our tests an imbalance of under 0.2 electron followed the gradient poorly.", "The remaining notes are on the crystal's structure and ground state.", "The magnetic order is undecided, since the lowest states are too close to rank with confidence.", "The gap depends on the order: in r²SCAN+U and on the same k-points, another state, with opposed spins and no net moment, has a gap that is 0.13 eV wider."]}, "run_times": {"this_property": ["r²SCAN+U single point with electric field gradients (10 atoms, 6×6×6 k-mesh, spin-polarised): 13 s on 4 vCPUs (AMD EPYC).", "r²SCAN+U single point (10 atoms, 6×6×6 k-mesh, spin-polarised): 28 s on 4 vCPUs (Intel Xeon).", "Together these used 2.7 vCPU-minutes."]}}